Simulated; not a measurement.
{"formula": "La2Au3Al4Ge", "space_group": "P-4m2", "property": "optical response and colour of a metal", "method": {"name": "r²SCAN", "program": "dft", "known_error": "In our tests on 21 metals, its reflectance near 633 nm missed the measured one by 4 percentage points in the median, but by 19 to 28 in copper, TiN and AuAl₂, and in an earlier test by 38 in VN."}, "notes": ["The spectrum is that of independent particles, without local fields or spin–orbit coupling. The free electrons' damping isn't calculated, but taken as 0.1 eV. The transitions between bands are smeared by 0.1 eV, and their lifetimes, which would smooth peaks and dips, are left out.", "A reflectance is a flat surface's at normal incidence, and the colour is that of its mirror reflection in daylight. They and ε are means over polarisations. The film is free-standing and has that mean ε, and the sunlight is AM1.5G. The sphere is far smaller than the wavelength, and a value for a range is a mean over photon energy.", "r²SCAN puts the filled d bands of Au too high, so any transitions from them begin too low, in a true metal by some tenths of an eV. r²SCAN misplaces the f levels of La, so the transitions from or to them are unreliable.", "The lowest plasmon is taken as the first energy at which ε₁ rises through zero with an ε₂ under 2, or under 5 if that zero is sharp. The strongest peak of energy loss can lie far higher. Over 8 eV ε₁ often grazes zero, so the plasmon can be many eV wide, and another zero could have counted. Its energy hasn't been tested against measurement."], "structure": {"cell": {"a": 4.455, "c": 10.42}, "sites": [["La", "2g", 0, 0.5, 0.2474], ["Au", "1a", 0, 0, 0], ["Au", "2g", 0, 0.5, 0.6284], ["Al", "1c", 0.5, 0.5, 0.5], ["Al", "1d", 0, 0, 0.5], ["Al", "2g", 0, 0.5, 0.8685], ["Ge", "1b", 0.5, 0.5, 0]], "relaxed_in": "r²SCAN", "starting_structure": "a calculated one from the Alexandria database"}, "values": {"unscreened_plasma_energy_of_free_electrons_eV": 4.35, "least_unscreened_plasma_energy_over_polarisations_eV": 2.98, "polarisation_of_plasmon_and_onset": "across c", "lowest_plasmon_eV": 12.91, "interband_onset_eV": null, "reflectance_percent": {"450 nm": 53, "550 nm": 53, "633 nm": 51, "650 nm": 51}, "permittivity_at_633_nm": {"ε1": 1.4, "ε2": 18}, "interband_ε2": {"0.5 eV": 69, "0.75 eV": 47, "1 eV": 33, "1.25 eV": 17, "1.5 eV": 16, "2 eV": 18, "3 eV": 13, "5 eV": 8.0}, "colour_CIELAB": {"L*": 78, "a*": -2, "b*": 0, "C*": 2}, "sunlight_absorbed_by_an_opaque_piece_percent": 40, "daylight_through_a_10_nm_film_percent": 23, "width_of_hyperbolic_range_eV": 0.0, "absorption_of_a_small_sphere_in_water_um2_per_um3": {"400 to 700 nm": 16, "700 to 1350 nm": 6.6}, "mean_interband_ε2_from_800_to_2500_nm": 33}, "ground_state": {"method": "r²SCAN", "program": "dft", "energy_above_hull_meV_per_atom": 0, "magnetic_order": "none"}, "notes_on_the_results": {"notes": ["The free electrons' plasma energy is 4.35 eV (4.9 across c and 3.0 along c). The plasmon is given for light polarised across c, where the crystal conducts best. That polarisation's ε₁ first rises through zero at 1.82 eV, but with an ε₂ of 15 that is too damped to count as a plasmon. The lowest zero that is sharp, or has little loss, is the plasmon at 12.91 eV.", "For light polarised across c, the ε₂ of the transitions between bands is already over 1 at 0.3 eV, the lowest energy that is looked at, so no onset is given. A clear window, in which it stays under 1 just above the plasmon, is looked for only where the plasmon lies under 5 eV.", "At 633 nm, depending on the polarisation, it reflects 49% across c and 54% along c, a contrast of 5 points.", "The absorption of a small sphere of it in water has no strong, clear peak between 0.5 and 5 eV, but rises to 68 μm² per μm³ by 5 eV. The sphere's plasmon needs ε₁ near −3.5 and a small ε₂.", "From 1.35 eV to 1.81 eV, ε₁ is negative for one polarisation and positive for another, and that is the widest of several such stretches. But to count as hyperbolic it has to be larger in size than ε₂ in both, and no such range is 0.05 eV wide. Within that stretch it comes nearest at 1.54 eV, where ε is −6.2 + 16i across c and 5.6 + 19i along c."]}, "run_times": {"this_property": ["r²SCAN single point with independent-particle optics (10 atoms, 294 k-points, 84 empty bands): 29 min on 4 vCPUs (AMD EPYC)."]}}